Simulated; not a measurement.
{"formula": "CaAl2Si6O16·5H2O", "space_group": "P2_1", "property": "relaxed structure and formation energy", "method": {"name": "r²SCAN", "program": "dft", "known_error": "On oxides and halides in our tests, it missed measured formation enthalpies by 0.07 eV per atom and volumes by 1% on average. Its competing phases and elements may have used any of our builds. Put on one zero, their energies agreed within 0.13 meV per atom in nine of ten, but about one magnetic run in fifty ended in another state."}, "notes": ["The hull is built from a list of measured and predicted phases of these elements, in the same method. Most of those were relaxed by a learned potential and then loosely by DFT, which in a few left the potential's cell as it was.", "The formation energy leaves out zero-point energy, which matters with so much hydrogen.", "A label such as Al1 counts that element's sites, in the structure's order.", "Our list of phases has no other structure of this formula, so none was compared.", "The gap in r²SCAN is typically 20 to 30% too narrow, by our tests."], "structure": {"cell": {"a": 7.271, "b": 17.4, "c": 7.451, "beta": 105.41}, "sites": [["Ca", "2a", 0.1952, 0.0003, 0.1492], ["Al", "2a", 0.2587, 0.8751, 0.5638], ["Al", "2a", 0.407, 0.644, 0.7568], ["H", "2a", -0.0064, 0.6409, 0.703], ["H", "2a", 0.0143, 0.5823, 0.1941], ["H", "2a", 0.0689, 0.0075, 0.7424], ["H", "2a", 0.0373, 0.85, 0.9756], ["H", "2a", 0.1979, 0.1616, 0.2472], ["H", "2a", 0.1699, 0.8355, 0.1768], ["H", "2a", 0.2144, 0.4404, 0.8687], ["H", "2a", 0.2148, 0.5282, 0.8921], ["H", "2a", 0.4239, 0.9195, 0.9349], ["H", "2a", 0.4649, 0.0054, 0.9183], ["Si", "2a", 0.1328, 0.7135, 0.4001], ["Si", "2a", 0.1715, 0.3854, 0.4071], ["Si", "2a", 0.2833, 0.2688, 0.7383], ["Si", "2a", 0.3734, 0.3006, 0.159], ["Si", "2a", 0.3973, 0.6417, 0.1864], ["Si", "2a", 0.4805, 0.5132, 0.4812], ["O", "2a", 0.0498, 0.9018, 0.6192], ["O", "2a", 0.0874, 0.0448, 0.8425], ["O", "2a", 0.0983, 0.2144, 0.6739], ["O", "2a", 0.103, 0.1214, 0.24], ["O", "2a", 0.1307, 0.4844, 0.852], ["O", "2a", 0.1499, 0.8684, 0.0667], ["O", "2a", 0.1947, 0.3345, 0.2302], ["O", "2a", 0.1941, 0.6735, 0.6016], ["O", "2a", 0.2011, 0.6609, 0.2455], ["O", "2a", 0.2132, 0.7997, 0.403], ["O", "2a", 0.2756, 0.3377, 0.5926], ["O", "2a", 0.2805, 0.4669, 0.4137], ["O", "2a", 0.2961, 0.3112, 0.9341], ["O", "2a", 0.3391, 0.9552, 0.4619], ["O", "2a", 0.3589, 0.6217, 0.9696], ["O", "2a", 0.4092, 0.2116, 0.2125], ["O", "2a", 0.4379, 0.8513, 0.7625], ["O", "2a", 0.468, 0.216, 0.7534], ["O", "2a", 0.443, 0.9675, 0.0056], ["O", "2a", 0.4938, 0.566, 0.3032], ["O", "2a", 0.495, 0.5637, 0.6651]], "relaxed_in": "r²SCAN", "before_relaxation": {"source": "a measured one from the Crystallography Open Database", "space_group": "P2_1", "cell": {"a": 7.296, "b": 17.399, "c": 7.436, "beta": 105.59}, "sites": [["Ca", "2a", 0.1951, 0, 0.1593], ["Al", "2a", 0.2627, 0.8728, 0.5675], ["Al", "2a", 0.4087, 0.6415, 0.7515], ["H", "2a", 0.0071, 0.6414, 0.7023], ["H", "2a", 0.0117, 0.5902, 0.166], ["H", "2a", 0.0645, 0.0175, 0.7344], ["H", "2a", 0.0688, 0.8476, 0.958], ["H", "2a", 0.1908, 0.1644, 0.2627], ["H", "2a", 0.1989, 0.8342, 0.1767], ["H", "2a", 0.2056, 0.4288, 0.864], ["H", "2a", 0.2333, 0.5086, 0.8798], ["H", "2a", 0.4431, 0.919, 0.9534], ["H", "2a", 0.4839, 0.0112, 0.93], ["Si", "2a", 0.1387, 0.7142, 0.3973], ["Si", "2a", 0.1652, 0.3882, 0.4053], ["Si", "2a", 0.2777, 0.2696, 0.7401], ["Si", "2a", 0.3704, 0.2982, 0.1672], ["Si", "2a", 0.3954, 0.6408, 0.1833], ["Si", "2a", 0.4813, 0.5101, 0.4773], ["O", "2a", 0.0606, 0.9036, 0.6237], ["O", "2a", 0.0894, 0.0502, 0.8486], ["O", "2a", 0.0929, 0.2137, 0.673], ["O", "2a", 0.1028, 0.12, 0.2582], ["O", "2a", 0.1212, 0.474, 0.8656], ["O", "2a", 0.1625, 0.8704, 0.0685], ["O", "2a", 0.1966, 0.3315, 0.2426], ["O", "2a", 0.1985, 0.6703, 0.5978], ["O", "2a", 0.2017, 0.668, 0.2333], ["O", "2a", 0.221, 0.8014, 0.4009], ["O", "2a", 0.2602, 0.341, 0.5957], ["O", "2a", 0.271, 0.471, 0.4186], ["O", "2a", 0.2944, 0.3091, 0.942], ["O", "2a", 0.335, 0.953, 0.4692], ["O", "2a", 0.3616, 0.6226, 0.9623], ["O", "2a", 0.4099, 0.2078, 0.2185], ["O", "2a", 0.4434, 0.8531, 0.7644], ["O", "2a", 0.4583, 0.2128, 0.7563], ["O", "2a", 0.4596, 0.9705, 0.0156], ["O", "2a", 0.4909, 0.566, 0.3043], ["O", "2a", 0.4949, 0.562, 0.6621]]}}, "values": {"formation_energy_eV_per_atom": -2.355, "energy_above_hull_meV_per_atom": 6, "cohesive_energy_eV_per_atom": 5.36, "band_gap_eV": 5.91, "gap_is_direct": false, "least_direct_gap_eV": 5.94, "density_g_per_cm3": 2.22, "volume_Å3_per_atom": 11.36, "magnetic_order": "none", "dimensions_of_bonding": 3, "is_polar": true, "nearest_neighbours_Å": {"H–O": 0.97, "Si–O": 1.59, "Al–O": 1.74, "Ca–O": 2.34}, "neighbours": {"Ca": "7 O at 2.34 to 2.56 Å", "Al1 and Al2": "4 O at 1.74 to 1.76 Å [AlO₄ tetrahedron, angles 104 to 114°]", "H1, H2, H4, H5, H8 and H9": "1 O at 0.97 to 0.98 Å, facing 1 O at 1.77 to 1.97 Å (O–H···O 159 to 176°)", "H3 and H10": "1 O at 0.97 Å, facing 1 O at 2.04 to 2.05 Å (O–H···O 158 to 168°)", "H6": "1 O at 0.98 Å, facing 1 O at 1.74 Å (O–H···O 165°)", "H7": "1 O at 0.97 Å, facing 1 O at 2.34 Å (O–H···O 155°)", "Si1, Si2, Si3, Si4, Si5 and Si6": "4 O at 1.59 to 1.65 Å [SiO₄ tetrahedron, angles 102 to 115°]", "O1, O8, O10, O15, O16 and O17": "1 Si at 1.59 to 1.61 Å and 1 Al at 1.74 to 1.76 Å (Si–O–Al 135 to 147°)", "O2, O4, O5, O6 and O19": "2 H at 0.97 to 0.98 Å (104 to 108° apart) and 1 Ca at 2.34 to 2.40 Å", "O3, O7, O9, O11, O12, O13, O18 and O20": "2 Si at 1.61 to 1.65 Å (136 to 156° apart)", "O14 and O21": "1 Si at 1.61 to 1.62 Å, 1 Al at 1.75 to 1.76 Å (Si–O–Al 136 to 145°) and 1 Ca at 2.42 to 2.56 Å"}, "shortest_distances_of_other_pairs_Å": {"Si–Si": 3.03, "Al–Si": 3.11, "Ca–Si": 3.12, "Ca–Al": 3.71}, "lowest_mixture_of_other_formulas": [{"formula": "CaAl2Si2O7(OH)2·H2O", "space_group": "Pna2_1", "share_of_atoms": 0.475, "formation_energy_eV_per_atom": -2.567, "structure_is_from": "the Materials Project"}, {"formula": "SiO2", "space_group": "P3_221", "share_of_atoms": 0.3, "formation_energy_eV_per_atom": -3.021, "structure_is_from": "the Materials Project"}, {"formula": "H2O", "space_group": "Cmc2_1", "share_of_atoms": 0.225, "formation_energy_eV_per_atom": -1.045, "structure_is_from": "the Materials Project"}], "energy_above_that_mixture_meV_per_atom": 6}, "measured": ["Measured at an unlisted temperature: a = 7.296 Å, b = 17.399 Å, c = 7.436 Å and β = 105.59° (Henry et al., Chemical Communications, 2008; COD 7103013). The relaxed volume is 0.1% smaller. In the measured cell, the relaxed fractional coordinates put every atom but H within 0.23 Å of its measured place, and every H within 0.39 Å. A measured place of H is often rough, above all where it was found with X-rays, which hardly see H and put it too near the atom that it is bonded to.", "Measured: density 2.23 g/cm³ (goosecreekite, single crystal).", "Measured: density 2.21 g/cm³ (goosecreekite).", "Measured: volume 11.36 Å³/atom (diffraction)."], "notes_on_the_results": {"notes": ["DFT reaches this structure both by itself and after a learned potential has taken the relaxation's first steps. No distortion of lower symmetry was looked for, except any that an order of spins or orbitals brings, so the crystal may be unstable against one.", "Through its 7 O, Ca shares an edge with 1 Si, and corners with 2 Al. Through its 4 O, each Al shares corners with 1 Ca and 4 Si. Through its 4 O, each Si shares an edge with 0 to 1 Ca, and corners with 0 to 2 Al and 2 to 4 Si (Si–O–Si 136 to 156°).", "The formation energy is relative to fcc Ca, fcc Al, H₂ molecules, diamond Si and O₂ molecules.", "The relaxed crystal is itself among the listed phases, one from the Materials Project, and the Materials Project or the COD lists a sample in its space group.", "No moments survive from a start with parallel spins.", "The band gap is indirect, from the zone-boundary point k = (0, 0, 0.5) to Γ. The least direct gap lies at Γ. Here k is in the reciprocal axes of the conventional cell."]}, "run_times": {"relaxation_and_ground_state": ["The learned potential PET-MAD, first guess at the structure, which DFT may not use (80 atoms): 84 s on 4 vCPUs (AMD EPYC).", "r²SCAN single point, 3 runs (80 atoms): from 27 s (12 k-points, spin-polarised) to 47 s (60 k-points) on 16 vCPUs (AMD EPYC), summing to 1.7 min.", "r²SCAN relaxation, 2 runs (80 atoms): 24 s (8 k-points, 8 steps) and 28 s (12 k-points, 6 steps) on 16 vCPUs (AMD EPYC).", "r²SCAN single point with band energies, 2 runs (80 atoms, 12 k-points): 27 s (bands at 10 k-points) and 38 s (bands at 29 k-points) on 16 vCPUs (AMD EPYC).", "Together these used 64 vCPU-minutes."]}}